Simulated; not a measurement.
{"formula": "NiCrO4", "space_group": "Cmcm", "property": "magnetic ordering temperature, exchange couplings and magnons", "method": {"name": "r²SCAN+U (U = 2.4 eV on Ni and 1 eV on Cr) fit to collinear orders' energies, with a classical Monte Carlo", "program": "The DFT code and UppASD 6.0.2", "known_error": "On oxides and fluorides with a U it was mostly too low, and came within a quarter of the measured ordering temperature for 7 of 9 in our first test but only 1 of 11 in a second, where it gave 0.1 to 2 times the measured one, and it was far too high for a ferromagnetic iodide."}, "notes": ["The couplings are from the energies of collinear orders, with the relaxed crystal held. 15 runs were made, in cells of up to 24 atoms. The k-meshes have 30 to 60 points.", "The magnons are from linear spin-wave theory without anisotropy.", "The Curie–Weiss temperature is much rougher than an ordering temperature, and can have the wrong sign where couplings compete.", "A coupling's neighbours are the number of such pairs that an atom of its first site has, on average.", "With the same couplings, quantum spins S would have mean-field and Curie–Weiss temperatures (S + 1)/S times as large as these classical ones.", "With a U the couplings and magnons may still be too strong. Classical spins order too low, which can hide that in the temperature.", "The remaining notes are on the crystal's structure and ground state.", "In our tests on oxides of divalent Mn or Ni, the gap in r²SCAN with a U was mostly too narrow, by up to 1.8 eV.", "r²SCAN+U can choose the wrong magnetic order, or give one to a crystal that really has none."], "structure": {"cell": {"a": 5.466, "b": 8.221, "c": 6.171}, "sites": [["Ni", "4a", 0, 0, 0], ["Cr", "4c", 0, 0.3578, 0.25], ["O", "8f", 0, 0.2438, 0.0383], ["O", "8g", 0.254, 0.4746, 0.25]], "relaxed_in": "r²SCAN+U (U = 2.4 eV on Ni and 1 eV on Cr)", "starting_structure": "a measured one from the Crystallography Open Database"}, "values": {"neel_temperature_K": 9.9, "mean_field_temperature_K": 33, "curie_weiss_temperature_K": -16, "model_keeps_the_order": true, "magnon_bandwidth_meV": 8.8, "fastest_magnon_speed_km_per_s": 3.5, "slowest_magnon_speed_km_per_s": 0.8, "mean_spins_with_what_they_induce_μB": {"Ni": 2.0}, "chief_couplings": [{"pair": "Ni–Ni", "distance_Å": 3.09, "neighbours": 2, "spins": "opposed", "J_meV": -4.21}, {"pair": "Ni–Ni", "distance_Å": 4.94, "neighbours": 4, "spins": "opposed", "J_meV": 0.4}, {"pair": "Ni–Ni", "distance_Å": 5.47, "neighbours": 2, "spins": "parallel", "J_meV": 0.26}, {"pair": "Ni–Ni", "distance_Å": 5.82, "neighbours": 8, "spins": "parallel", "J_meV": 0.25}, {"pair": "Ni–Ni", "distance_Å": 6.17, "neighbours": 2, "spins": "parallel", "J_meV": -0.14}, {"pair": "Ni–Ni", "distance_Å": 6.28, "neighbours": 4, "spins": "opposed", "J_meV": 0.12}]}, "measured": ["Measured: Curie-Weiss temperature -105 K (orthorhombic).", "Measured: Néel temperature 23 K (orthorhombic)."], "ground_state": {"method": "r²SCAN+U", "program": "dft", "energy_above_hull_meV_per_atom": 0, "magnetic_order": "antiferromagnetic"}, "notes_on_the_results": {"notes": ["They are fitted to E = −Σ J e·e over pairs of unit vectors, so a positive J favours parallel spins. There are 6 couplings, out to 6.3 Å, which take in those of longer bonds. The fit misses the energies by 0.04 meV per spin, where those energies span 10.0 meV per spin.", "All of one atom's couplings add up to: Ni +8.60 meV. In such a sum each counts as positive where it favours this order. In the model, parallel spins lie 6.4 meV per spin above this order, with the structure held.", "In the model this order is stable against every small turn, so no spiral, canting or other order lies lower."]}, "run_times": {"this_property": ["r²SCAN+U single point, 13 runs (spin-polarised): from 19 s (12 atoms, 60 k-points) to 44 s (24 atoms, 30 k-points) on 4 vCPUs (AMD EPYC), summing to 7.1 min.", "r²SCAN+U single point, 2 runs (24 atoms, 45 k-points, spin-polarised): 13 to 18 s each on 16 vCPUs (AMD EPYC).", "UppASD, classical Heisenberg Monte Carlo temperature scan with the model's ground state and spin waves (4 spins and 44 couplings per cell, supercells of some thousands of spins): 29 s on 16 vCPUs (AMD EPYC).", "Together these used 44 vCPU-minutes."]}}